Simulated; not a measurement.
{"formula": "Ba3Sn5", "space_group": "Fdd2", "property": "electric field gradients and quadrupole couplings", "method": {"name": "r²SCAN", "program": "dft", "known_error": "In our tests on 74 crystals, 83 quadrupole couplings of various elements lay typically 10% from the measured ones, and within 25% four times in five, though small ones can be far off."}, "notes": ["The gradients are for atoms at rest. Vzz is the tensor's principal value of largest size. A coupling is the size of eQVzz/h, for the isotope's tabulated quadrupole moment Q (Stone, IAEA, INDC(NDS)-0833, 2021). A site's number counts its element's sites in the structure's order.", "Spin–orbit coupling is left out, which can move the gradients at and beside Sn. In our tests it moved some heavy elements' by next to nothing, and Bi's in Bi₂Se₃ by over half."], "caution": "Some of these results are doubtful; see the notes after them.", "values": {"sites": {"Ba1": {"Vzz_1e21_V_per_m2": 4.57, "asymmetry": 0.28, "Vzz_axis": "at 30° to its shortest bond (to Sn)", "isotope": "137Ba", "quadrupole_coupling_size_MHz": 26.1, "highest_NQR_line_MHz": 13.2}, "Ba2": {"Vzz_1e21_V_per_m2": 4.44, "asymmetry": 0.05, "Vzz_axis": "at 49° to its shortest bond (to Sn)", "isotope": "137Ba", "quadrupole_coupling_size_MHz": 25.4, "highest_NQR_line_MHz": 12.7}, "Sn1": {"Vzz_1e21_V_per_m2": -10.6, "asymmetry": 0.59}, "Sn2": {"Vzz_1e21_V_per_m2": -19.5, "asymmetry": 0.35}, "Sn3": {"Vzz_1e21_V_per_m2": -10.7, "asymmetry": 0.27}}}, "structure": {"cell": {"a": 6.973, "b": 21.027, "c": 16.549}, "sites": [["Ba", "8a", 0, 0, 0], ["Ba", "16b", 0.0123, 0.1704, 0.4998], ["Sn", "8a", 0, 0, 0.5648], ["Sn", "16b", 0.0035, 0.3336, 0.5866], ["Sn", "16b", 0.0202, 0.1677, 0.9142]], "relaxed_in": "r²SCAN", "starting_structure": "a calculated one from the Alexandria database"}, "ground_state": {"method": "r²SCAN", "program": "dft", "energy_above_hull_meV_per_atom": 56, "magnetic_order": "none"}, "notes_on_the_results": {"notes": ["At Sn1, Sn2 and Sn3, a coarser mesh of k-points may change the gradient by up to a quarter, or by 0.04 × 10²¹ V/m² where it is small.", "The remaining notes are on the crystal's structure and ground state.", "Another structure of this formula, a measured one (COD 1537176) in space group Cmcm, lies 45 meV per atom below the crystal."]}, "run_times": {"this_property": ["r²SCAN single point with electric field gradients, 2 runs (16 atoms): 41 s (160 k-points) and 88 s (324 k-points) on 16 vCPUs (Intel Xeon)."]}}